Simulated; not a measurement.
{"formula": "V6ZnAl5", "space_group": "Immm", "property": "surface energy and work function", "of": {"face": "(0 1 1)", "termination": "half a plane of Zn, with V at 0.55 Å beneath it as cut"}, "method": {"name": "r²SCAN on a slab", "program": "dft", "known_error": "In our r²SCAN tests on four faces of Fe and Ni, work functions were 0.25 to 1.0 eV too low, and Fe's mean surface energy matched measurement; other magnets' are untested."}, "notes": ["The slab was started in the crystal's magnetic order, and no other was tried at the face.", "The surface stress is rough: in our test on one face of a metal, it went from 0.8 to 1.9 N/m with the mesh and the thickness.", "The moments are sizes, for each element's outermost atoms, however deep those lie. Each is within a sphere whose radius is about 0.4 of its atom's shortest bond, so a change in that bond at the face changes the value by that alone.", "The cut leaves half of one plane on each side, and a face that ends in a whole plane can have very different values.", "The cut breaks 29.4 V–Al (2.66 to 2.90 Å), 14.7 V–Zn (2.71 to 2.93 Å), 7.3 V–V (2.68 Å) and 7.3 Zn–Al (2.64 Å) bonds per nm², for the two new faces together.", "The slab is bare and stoichiometric. A learned potential (PET-OMat) chose its cut and starting positions, from which r²SCAN relaxed it. A reconstruction may have been missed, and no other thickness was tried.", "The remaining notes are on the crystal's structure and ground state.", "r²SCAN can give a metal moments that are too large, or that the real one lacks, and can choose the wrong order.", "r²SCAN's large moments on V made several metals' volumes over 5% too large in our tests."], "values": {"surface_energy_J_per_m2": 2.17, "work_function_eV": 4.1, "tensile_surface_stress_averaged_over_directions_N_per_m": 1.5, "outer_atoms_move_out_from_slab_middle_A": {"Zn": -0.2}, "moment_within_spheres_of_topmost_atoms_μB": {"V": 2.34}, "their_moment_within_spheres_in_the_crystal_μB": {"V": 1.75}}, "structure": {"cell": {"a": 4.102, "b": 8.071, "c": 10.557}, "sites": [["V", "4g", 0, 0.2595, 0], ["V", "8l", 0, 0.2458, 0.332], ["Zn", "2b", 0, 0.5, 0.5], ["Al", "2c", 0.5, 0.5, 0], ["Al", "4i", 0, 0, 0.1581], ["Al", "4j", 0.5, 0, 0.3287]], "relaxed_in": "r²SCAN", "starting_structure": "a calculated one from the Alexandria database", "slab": {"atoms": 48, "thickness_A": 12.8, "surface_cell": {"a": 6.95, "b": 8.2, "gamma": 107.2}}}, "ground_state": {"method": "r²SCAN", "program": "dft", "energy_above_hull_meV_per_atom": 10, "magnetic_order": "antiferromagnetic"}, "notes_on_the_results": {"notes": ["Another cut of this face gives 2.21 J/m², as the mean of its two sides."]}, "run_times": {"this_property": ["The learned potential PET-OMat, first guess at the structure, which DFT may not use (12 atoms): 8 s on 4 vCPUs (AMD EPYC).", "The learned potential PET-OMat, screening and relaxations of candidate slabs, 3 runs (at most 96 atoms): from 21 s (1 face) to 3.7 min (14 faces) on 16 vCPUs (AMD EPYC), summing to 4.8 min.", "r²SCAN relaxation in a fixed cell, 4 runs (spin-polarised, cell with vacuum): from 30 s (24 atoms, 45 k-points, 5 steps) to 12 min (60 atoms, 24 k-points, 5 steps) on 16 vCPUs, summing to 28 min.", "r²SCAN single point, 8 runs (spin-polarised): from 32 s (24 atoms, 98 k-points, cell with vacuum) to 10 min (48 atoms, 56 k-points, cell with vacuum) on 16 vCPUs, summing to 38 min.", "Together these used 19 vCPU-hours.", "These runs were for 4 cuts of its faces together."]}}